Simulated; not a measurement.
{"formula": "AgVO3", "space_group": "Cm", "property": "Seebeck coefficient against doping and temperature", "of": {"carriers": "electrons"}, "method": {"name": "Boltzmann equation at a constant relaxation time, on r²SCAN's bands with spin–orbit coupling", "program": "The DFT code and BoltzTraP2 26.3.1", "known_error": "In our only tests with gaps over 1 eV in r²SCAN, on three oxides and TiCoSb, whose gaps reach 2.2 eV, it fell short of all 14 measured coefficients, typically by a third. Our checks add no k-points between the lines that a note describes, so a value can occasionally be off by several times what they show, above all where many bands cross near an edge, as in a supercell."}, "notes": ["Each mass is that of one parabolic band with as many electrons and the same conductivity or Seebeck coefficient.", "The values without an axis are for grains of all orientations side by side. In so low a symmetry the axes are the conductivity's principal ones, which are found anew at each doping and temperature.", "While one sign of carrier conducts, the coefficient depends on how the relaxation time changes with energy, and not on its length. The second set of values has scattering in proportion to the density of states, which in doped crystals missed measurements by more, nearly always falling short, and sometimes had the wrong sign.", "Doping only moves the Fermi level in the static crystal's bands, which is crude at 10²¹ per cm³. Phonon drag and polarons are left out, and whether the crystal can be so doped or so heated isn't calculated.", "The remaining notes are on the crystal's structure and ground state.", "r²SCAN puts Cu's and Ag's filled d levels too high, so such a compound's gap is typically 0.8 to 1.5 eV too narrow, and can close."], "caution": "Some of these results are doubtful; see the notes after them.", "values": {"net_doping_per_cm3": [1e+18, 1e+19, 1e+20, 1e+21], "seebeck_coefficient_microvolt_per_K": {"300 K": [-700, -502, -305, -129], "600 K": [-783, -585, -387, -195], "900 K": [-819, -622, -424, -228]}, "seebeck_coefficient_with_scattering_by_density_of_states_microvolt_per_K": {"300 K": [-664, -466, -267, -78], "600 K": [-738, -540, -342, -152], "900 K": [-784, -587, -389, -196]}, "seebeck_coefficient_by_axis_microvolt_per_K": {"best conducting": {"300 K": [-667, -469, -270, -166], "600 K": [-820, -622, -424, -227], "900 K": [-847, -650, -452, -253]}, "second": {"300 K": [-739, -541, -344, -82], "600 K": [-731, -533, -335, -142], "900 K": [-766, -571, -372, -175]}, "third": {"300 K": [-717, -519, -322, -132], "600 K": [-767, -568, -369, -163], "900 K": [-783, -589, -390, -186]}}, "conductivity_over_relaxation_time_1e18_per_ohm_m_s": {"300 K": [0.007, 0.07, 0.69, 6.2], "600 K": [0.0057, 0.057, 0.56, 5.3], "900 K": [0.0046, 0.046, 0.46, 4.3]}, "conductivity_over_relaxation_time_by_axis_1e18_per_ohm_m_s": {"best conducting": {"300 K": [0.011, 0.11, 1.0, 9.2], "600 K": [0.0092, 0.092, 0.92, 9.4], "900 K": [0.0087, 0.087, 0.87, 8.6]}, "second": {"300 K": [0.0081, 0.081, 0.82, 7.3], "600 K": [0.006, 0.06, 0.59, 4.7], "900 K": [0.0039, 0.038, 0.38, 3.2]}, "third": {"300 K": [0.0022, 0.022, 0.22, 2.1], "600 K": [0.0018, 0.018, 0.18, 1.6], "900 K": [0.0013, 0.013, 0.13, 1.1]}}, "undoped_seebeck_coefficient_microvolt_per_K": {"900 K": -324}, "undoped_seebeck_coefficient_with_scattering_by_density_of_states_microvolt_per_K": {"900 K": -374}, "undoped_seebeck_coefficient_by_axis_microvolt_per_K": {"best conducting": {"900 K": -542}, "second": {"900 K": -64}, "third": {"900 K": null}}, "undoped_conductivity_over_relaxation_time_1e18_per_ohm_m_s": {"900 K": 0.00028}, "undoped_conductivity_over_relaxation_time_by_axis_1e18_per_ohm_m_s": {"best conducting": {"900 K": 0.00046}, "second": {"900 K": 0.00028}, "third": {"900 K": 0.0001}}, "undoped_carriers_of_each_sign_per_cm3": {"900 K": 4e+16}, "fermi_level_above_the_conduction_band_bottom_eV": {"300 K": [-0.16, -0.09, -0.03, 0.05], "600 K": [-0.36, -0.24, -0.12, 0.01], "900 K": [-0.59, -0.41, -0.23, -0.04]}, "conductivity_mass_in_electron_masses": {"300 K": [4.1, 4.1, 4.1, 4.5], "600 K": [5.0, 5.0, 5.0, 5.4], "900 K": [6.1, 6.1, 6.2, 6.5]}, "seebeck_mass_in_electron_masses": {"300 K": [5.0, 5.0, 4.9, 5.0], "600 K": [4.7, 4.7, 4.7, 4.6], "900 K": [4.2, 4.2, 4.2, 4.0]}, "highest_power_factor_over_relaxation_time_1e10_W_per_m_K2_s": {"300 K": 10, "600 K": 20, "900 K": 22}, "doping_at_that_power_factor_per_cm3": {"300 K": 8e+20, "600 K": 1e+21, "900 K": 1e+21}, "seebeck_coefficient_at_that_power_factor_microvolt_per_K": {"300 K": -143, "600 K": -195, "900 K": -228}, "gap_of_these_bands_eV": 1.72}, "structure": {"cell": {"a": 18.106, "b": 3.553, "c": 8.012, "beta": 104.64}, "sites": [["Ag", "2a", 0, 0, 0], ["Ag", "2a", 0.0988, 0, 0.7311], ["Ag", "2a", 0.2973, 0, 0.9079], ["Ag", "2a", 0.5508, 0, 0.3697], ["V", "2a", 0.2294, 0, 0.4303], ["V", "2a", 0.4205, 0, 0.6383], ["V", "2a", 0.6772, 0, 0.0944], ["V", "2a", 0.8719, 0, 0.3021], ["O", "2a", 0.1428, 0, 0.4645], ["O", "2a", 0.2005, 0, 0.1529], ["O", "2a", 0.2894, 0, 0.6247], ["O", "2a", 0.3601, 0, 0.3651], ["O", "2a", 0.4279, 0, 0.8517], ["O", "2a", 0.5129, 0, 0.6302], ["O", "2a", 0.5852, 0, 0.104], ["O", "2a", 0.6712, 0, 0.8814], ["O", "2a", 0.7389, 0, 0.3607], ["O", "2a", 0.8126, 0, 0.1024], ["O", "2a", 0.8989, 0, 0.575], ["O", "2a", 0.9587, 0, 0.27]], "relaxed_in": "r²SCAN", "starting_structure": "a calculated one from the Materials Project"}, "ground_state": {"method": "r²SCAN", "program": "dft", "energy_above_hull_meV_per_atom": 0, "magnetic_order": "none"}, "notes_on_the_results": {"notes": ["The bands have a gap of 1.72 eV, against a gap of 1.74 eV without spin–orbit coupling.", "Within 0.3 eV of their bottom, the conduction bands have minima at the zone-boundary point k = (0.5, 0.5, 0) (one valley), at the zone-boundary point k = (0, 0, 0.5) (one valley, 0.05 eV higher), at a point near k = (0.99, 0.44, 0) (2 valleys, 0.09 eV higher) and at the zone-boundary point k = (0.5, 0.5, 0) (one valley, 0.24 eV higher). Here k is in the reciprocal axes of the conventional cell. Valleys with a barrier of under 15 meV between them count as one. Where two bands cross, the interpolation can make the crossing look like a valley.", "The sums count the calculated bands' states within 1.2 eV of the band edges, with BoltzTraP2's limit on the Fermi function's argument (fd._FD_XMAX) set to 60. For the second set, our script finds the mean squared velocity at each energy in bins of 0.005 meV, on up to eight randomly shifted k-meshes.", "BoltzTraP2 interpolated the bands from 497 k-points that symmetry leaves distinct, and misses further points near the edges by about 1 meV. The crystal's lattice planes lie up to 8.8 Å apart, so each k-point near a band edge was put on a line of 16 across the zone, at right angles to those planes. As a check, the sums were repeated with lines of half as many, and with a Fourier series that is smoother from one line to the next, each time with other random shifts. That changes the given tables of Seebeck coefficients and conductivities by 2% or less, with a coefficient's size taken as at least 86 μV/K and at most 500. Any that it changes by over 5%, or doesn't give, is null, as is an axis's coefficient wherever its conductivity is. So is any mass or power factor that rests on one, or itself changes by over 10%, or whose best doping isn't settled.", "The undoped values hang on the gap, and the coefficient above all on the assumption that electrons and holes have the same relaxation time. At 900 K they hold only for a perfect crystal, since a real one's defects can outnumber so few carriers. At 300 and 600 K so few carriers cross the gap that they aren't given.", "The highest power factor is sought among the dopings of 10¹⁷ to 10²¹ per cm³ that give the coefficient the carriers' own sign, and leave the Fermi level within 0.5 eV of the gap. At 600 and 900 K it is still rising at one of those limits."]}, "run_times": {"this_property": ["r²SCAN+SOC single point with band energies, 4 runs (20 atoms, 60 k-points): from 74 s (bands at 60 k-points) to 4.6 min (bands at 171 k-points) on 16 vCPUs, summing to 12 min.", "BoltzTraP2, band interpolation and Boltzmann transport, 3 runs (20 atoms, 42 bands): from 33 s to 37 s (both of those: 497 irreducible k-points) on 4 vCPUs (AMD EPYC), summing to 1.8 min.", "BoltzTraP2, band interpolation and search for valleys (20 atoms, 42 bands, 162 irreducible k-points): 3 s on 4 vCPUs (AMD EPYC).", "Together these used 3.3 vCPU-hours."]}}